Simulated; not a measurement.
{"formula": "Ba4PdSBr2", "space_group": "P2/m", "property": "relaxed structure and formation energy", "method": {"name": "r²SCAN+rVV10", "program": "dft", "known_error": "On compounds with a large volume per atom in our tests, it missed measured formation enthalpies by 0.06 eV per atom and volumes by 1.7% on average. Its competing phases and elements may have used any of our builds. Put on one zero, their energies agreed within 0.13 meV per atom in nine of ten, but about one magnetic run in fifty ended in another state."}, "notes": ["A learned potential took the relaxation's first steps, and DFT finished it. No distortion of lower symmetry was looked for, except any that an order of spins or orbitals brings, so the crystal may be unstable against one.", "The hull is built from a list of measured and predicted phases of these elements, in the same method. Most of those were relaxed by a learned potential and then loosely by DFT, which in a few left the potential's cell as it was.", "In our tests the cohesive energies of 22 transition metals missed by 0.4 eV per atom on average, and a compound carries its elements' errors in proportion.", "The states at the Fermi level are averaged over about 0.1 eV.", "A label such as Ba1 counts that element's sites, in the structure's order.", "Our list of phases has no other structure of this formula, so none was compared."], "caution": "Some of these results are doubtful; see the notes after them.", "structure": {"cell": {"a": 8.09, "b": 4.482, "c": 8.278, "beta": 108.47}, "sites": [["Ba", "2m", 0.2616, 0, 0.7771], ["Ba", "2n", 0.232, 0.5, 0.2143], ["Pd", "1a", 0, 0, 0], ["S", "1e", 0.5, 0.5, 0], ["Br", "1f", 0, 0.5, 0.5], ["Br", "1g", 0.5, 0, 0.5]], "relaxed_in": "r²SCAN+rVV10", "before_relaxation": {"source": "a calculated one from the Alexandria database", "space_group": "P2/m", "cell": {"a": 8.148, "b": 4.553, "c": 8.428, "beta": 106.3}, "sites": [["Ba", "2m", 0.2584, 0, 0.7881], ["Ba", "2n", 0.2383, 0.5, 0.2182], ["Pd", "1a", 0, 0, 0], ["S", "1e", 0.5, 0.5, 0], ["Br", "1f", 0, 0.5, 0.5], ["Br", "1g", 0.5, 0, 0.5]]}}, "values": {"formation_energy_eV_per_atom": -1.693, "energy_above_hull_meV_per_atom": 38, "cohesive_energy_eV_per_atom": 4.12, "band_gap_eV": 0.0, "states_at_fermi_level_per_eV_per_atom": 0.53, "unenhanced_sommerfeld_coefficient_mJ_per_K2_per_mol_of_atoms": 1.25, "density_g_per_cm3": 4.94, "volume_Å3_per_atom": 35.59, "magnetic_order": "ferromagnetic", "kind_of_order_is_decided_in_this_method": false, "net_moment_μB_per_formula_unit": 1.57, "dimensions_of_bonding": 3, "is_polar": false, "nearest_neighbours_Å": {"Ba–Pd": 3.1, "Ba–S": 3.15, "Ba–Br": 3.42}, "neighbours": {"Ba1": "2 S at 3.15 Å, 1 Pd at 3.22 Å and 3 Br (2 at 3.42 and 1 at 3.43 Å)", "Ba2": "2 Pd at 3.10 Å, 1 S at 3.21 Å and 3 Br (1 at 3.45 and 2 at 3.47 Å)", "Pd": "6 Ba (4 at 3.10 and 2 at 3.22 Å) [octahedron, angles 87 to 93°]", "S": "6 Ba (4 at 3.15 and 2 at 3.21 Å)", "Br1": "6 Ba (4 at 3.42 and 2 at 3.45 Å)", "Br2": "6 Ba (2 at 3.43 and 4 at 3.47 Å)"}, "lowest_mixture_of_other_formulas": [{"formula": "BaBr2", "space_group": "Pnma", "share_of_atoms": 0.338, "formation_energy_eV_per_atom": -2.556, "structure_is_from": "the Materials Project"}, {"formula": "Ba2Pd", "space_group": "R3m", "share_of_atoms": 0.3, "formation_energy_eV_per_atom": -0.415, "structure_is_from": "OQMD"}, {"formula": "Ba6S5Br", "space_group": "C2/m", "share_of_atoms": 0.3, "formation_energy_eV_per_atom": -2.381, "structure_is_from": "Alexandria"}, {"formula": "Ba3Pd2", "space_group": "R-3", "share_of_atoms": 0.062, "formation_energy_eV_per_atom": -0.483, "structure_is_by_analogy": true}], "energy_above_that_mixture_meV_per_atom": 38}, "notes_on_the_results": {"notes": ["Through its 2 S and 3 Br, Ba1 shares edges with 8 Ba, and corners with 9 Ba (Ba–S/Br–Ba 84 to 180°). Through its 1 S and 3 Br, Ba2 shares edges with 5 Ba, and corners with 10 Ba (Ba–S/Br–Ba 80 to 180°). That count leaves out Pd.", "The formation energy is relative to bcc Ba, fcc Pd (ferromagnetic in r²SCAN+rVV10, unlike the real metal; the moments lower that metal by about 10 meV per Pd atom), orthorhombic S₈ and solid Br₂.", "The magnetic order is undecided, since the lowest states are too close to rank with confidence. DFT often gives a metal weak moments that the real one lacks, so this one's may not be real."]}, "run_times": {"relaxation_and_ground_state": ["The learned potential PET-MAD, first guess at the structure, which DFT may not use (8 atoms): 17 s on 4 vCPUs (Intel Xeon).", "r²SCAN+rVV10 single point, 2 runs (8 atoms): 8 s (120 k-points, light settings) and 9 s (32 k-points, spin-polarised) on 4 vCPUs (Intel Xeon).", "r²SCAN+rVV10 single point, 8 runs (spin-polarised, light settings): from 7 s (8 atoms, 120 k-points) to 23 s (16 atoms, 60 k-points) on 16 vCPUs (Intel Xeon), summing to 1.7 min.", "r²SCAN+rVV10 relaxation, 4 runs (8 atoms): from 14 s (140 k-points, 8 steps) to 39 s (140 k-points, spin-polarised, 9 steps) on 16 vCPUs (Intel Xeon), summing to 1.9 min.", "r²SCAN+rVV10 single point with band energies, 3 runs (8 atoms, 324 k-points, spin-polarised): from 14 s (bands at 10 k-points) to 26 s (bands at 252 k-points) on 16 vCPUs, summing to 61 s.", "Together these used 76 vCPU-minutes."]}}